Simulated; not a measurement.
{"subject": "Diffusion of one B adatom on Mo(110)", "series": ["Adatoms on Mo(110), in which the adatom changes", "B adatoms on metals' bcc (110) faces, in which the substrate's metal changes"], "substrate": "The cell has Mo₆₄ and one adatom, in 10.89 × 10.89 Å at 109°, and is 22.2 Å high. It was cut from the bcc crystal (a = 3.143 Å in r²SCAN+rVV10), with close-packed rows along x, and its lowest 32 atoms are held. The clean slab was relaxed in each semilocal method, also from one random shake, which found nothing lower by over 0.02 eV. No other reconstruction was tried, whatever the real face does.", "method": {"r²SCAN+rVV10": "Plane-wave PAW in the DFT code, with a cutoff of 450 eV (the middle of a smooth one), 3 × 3 k-points centred on Γ, Gaussian smearing of 0.15 eV extrapolated to zero, and a dipole correction. Sites and saddles were run without spin, unless a test of each found a lower magnetic state. Each site and saddle is converged to 0.03 eV/Å on DFT's own forces, and each saddle's DFT curvature along its path is negative or nearly zero, unless a doubt says otherwise. Forces had an SCF tolerance of 1e-6 eV an atom, which is looser than the default. Each energy had the default, and the program's search for lower electronic states.", "PBEsol": "Converged in the same way at its own lattice constant (-0.4%), with a cutoff of 420 eV. Its points began at r²SCAN+rVV10's, and it had no search of its own for other sites or paths.", "RPBE": "Converged in the same way at its own lattice constant (+1.0%), with a cutoff of 420 eV. Its points began at r²SCAN+rVV10's, and it had no search of its own for other sites or paths.", "search": "The learned potential PET-MAD-S v1.6.0 and then PET-OMat-S v1.0.0, corrected to this case's 10 r²SCAN+rVV10 points, proposed the structures. From 6 unlike places it found 1 site and traced 2 paths between sites. Exchange with the surface's atoms isn't covered. Every energy here is DFT's, but which sites a saddle joins, and the stability of each point in other directions, rest on that corrected potential.", "left_out": "The energies have no zero-point or thermal part, and no spin–orbit coupling. The cell is neutral, and the surface has no defects but those named."}, "known_errors": ["Against 87 measured barriers on flat faces, mostly of metals, r²SCAN+rVV10's median error is 26% (0.08 eV), more often too high than too low, which misses our mark of 20%. Between cases that share an adatom or a substrate and differ by over 0.1 eV, it has the right order in 169 of 186 pairs, with a mean error of 47% of the mean difference. The measurements have errors too, and those of different laboratories sometimes differ severalfold. On the 67 that all three have, the median errors are 25% in r²SCAN+rVV10, 26% in PBEsol and 19% in RPBE.", "Against 26 measured adsorption energies of metal atoms, nearly all on metals, r²SCAN+rVV10's median error is 26% (0.53 eV; always guessing the measured median gives 15%), and it binds too strongly in 21. That misses our mark of 10%.", "A harder search from other starts, begun on another potential, was made for 24 random cases of this sort. It changed none of 31 barriers by over 0.03 eV, and 2 more had a value in only one of the searches. Rearranged structures are only met by chance, and it met one over 0.1 eV below the usual search's lowest in 1 of those cases. In one its lowest site was 1.6 eV (20%) higher.", "In 15 random cases on flat metals, two more layers with a finer k-mesh and more vacuum changed barriers by a mean of 0.01 eV (2% of their mean size) and at most 0.03 eV, and adsorption energies by a mean of 0.04 eV (1% or less of their mean size) and at most 0.14 eV. In 1 case the larger cell gave no barrier. In one more the two cells' lowest sites were unlike structures, 2.8 eV apart.", "In 11 random cases on flat metals, a wider cell changed barriers by a mean of 0.01 eV (3% of their mean size) and at most 0.07 eV, and adsorption energies by a mean of 0.04 eV (1% of their mean size) and at most 0.11 eV. In one more the two cells' lowest sites were unlike structures, 1.1 eV apart."], "meanings": "An adsorption energy is from the clean slab and the free atom, and is negative where the atom binds. A barrier for hopping is the highest saddle on the lowest route that was found from the adatom's lowest site to a copy of it, less that site's energy. A structure counts as rearranged, and not as a site, if an atom of the slab has left its place, or if the adatom lies over 2 Å below where it would touch the slab from above (by covalent radii).", "energies_eV": {"barrier for hopping, in the easiest direction": {"r²SCAN+rVV10": 1.029, "PBEsol": 1.02, "RPBE": 0.961}, "adsorption energy": {"r²SCAN+rVV10": -6.334, "PBEsol": -6.585, "RPBE": -5.814}}, "agreement_between_methods": ["The barrier for hopping spans 0.068 eV among these 3 methods, or 7% of their mean size.", "The adsorption energy spans 0.771 eV among these 3 methods, or 12% of their mean size.", "They agree on the sign of each energy that more than one of them gives."], "rates_per_second": {"about": "At 25, 100, 250 and 400 °C, for crossing one copy of that saddle from the site that its barrier counts from, by transition-state theory with no tunnelling or recrossing. Every method takes r²SCAN+rVV10's prefactors, which treat the adatom alone, on a held slab, as a quantum harmonic oscillator. The prefactors haven't been checked against measurements, and an error of 0.1 eV in a barrier changes a rate 49-fold at 25 °C and 5.6-fold at 400 °C.", "hopping, in the easiest direction": {"prefactor": "8.3e12, 8.1e12, 8.0e12, 7.9e12 (from vibrations of 8.1, 16.4 and 17.0 THz at the site, and 16.5 and 17.5 THz across the saddle)", "r²SCAN+rVV10": "3.3e-5, 1.0e-1, 9.8e2, 1.6e5", "PBEsol": "4.7e-5, 1.4e-1, 1.2e3, 1.8e5", "RPBE": "4.7e-4, 8.5e-1, 4.4e3, 5.1e5", "fastest_over_slowest": "14, 8.3, 4.5, 3.2"}}, "routes_in_r²SCAN+rVV10": {"barrier for hopping, in the easiest direction": "Routes of this height span the whole plane. On the corrected potential one of them has 1 move, of 2.7 Å, and advances by (-0.9, 2.6) Å."}, "sites_and_saddles_in_r²SCAN+rVV10": {"lowest site": {"place": "a long bridge (the lattice's own site)", "nearest_neighbours_A": "2 Mo at 2.08, 2 Mo at 2.41", "height_over_the_clean_slab's_outermost_atom_A": 1.25, "most_displaced_atom_of_the_slab": "Mo, by 0.14 Å", "adatom's_Bader_charge_e": -0.75, "adatom's_Hirshfeld_moment_muB": 0.0, "change_in_the_work_function_eV": 0.14, "atoms_around_the_adatom_A": "B 0.00 0.00 0.00; Mo -0.96 -1.36 -1.25; Mo 0.96 1.36 -1.25; Mo -1.74 1.23 -1.14; Mo 1.74 -1.23 -1.14; Mo 0.00 0.00 -3.40; Mo 3.66 1.27 -1.24; Mo -0.02 3.88 -1.24; Mo 0.02 -3.88 -1.24; Mo -3.66 -1.27 -1.24"}, "saddle of the hop": {"energy_over_the_lowest_site_eV": 1.029, "place": "a short bridge", "nearest_neighbours_A": "2 Mo at 2.05", "height_over_the_clean_slab's_outermost_atom_A": 1.41, "most_displaced_atom_of_the_slab": "Mo, by 0.13 Å", "adatom's_Bader_charge_e": -0.58, "adatom's_Hirshfeld_moment_muB": 0.0, "change_in_the_work_function_eV": 0.14, "adatom's_rough_share_of_the_motion_along_the_path": 0.96, "atoms_around_the_adatom_A": "B 0.00 0.00 0.00; Mo -1.49 -0.02 -1.40; Mo 1.49 0.02 -1.40; Mo -0.41 -2.49 -1.34; Mo 0.41 2.49 -1.34; Mo -2.29 2.58 -1.40; Mo 2.29 -2.58 -1.40; Mo -0.43 1.29 -3.53; Mo 0.43 -1.29 -3.53"}}, "clean_surface": {"work_function_eV": {"r²SCAN+rVV10": 4.75, "PBEsol": 4.72, "RPBE": 4.43}, "top_layer's_d_band_centre_from_the_Fermi_level_eV": {"r²SCAN+rVV10": {"Mo": -0.22}}}, "free_atom": {"moment_muB": {"r²SCAN+rVV10": 1.0, "PBEsol": 1.0, "RPBE": 1.0}}, "run_times": ["r²SCAN+rVV10 relaxation of a bulk metal in the DFT code (1 atoms): 9 s on 8 vCPUs (AMD EPYC).", "r²SCAN+rVV10 relaxation of a clean slab (64 atoms): 388 s on 16 vCPUs (AMD EPYC).", "search for sites and paths on the learned potential PET-MAD-S v1.6.0 (65 atoms): 108 s on 8 vCPUs (AMD EPYC).", "r²SCAN+rVV10 single points that steer the search in the DFT code (65 atoms): 209 s on 16 vCPUs (AMD EPYC).", "search for sites and paths on the learned potential PET-OMat-S v1.0.0, corrected to the DFT points so far, 2 runs (65 atoms): 115 to 424 s each on 8 vCPUs (AMD EPYC, Intel Xeon).", "r²SCAN+rVV10 points that settle a minimum, and its search for lower states, in the DFT code (65 atoms): 2,203 s on 16 vCPUs (Intel Xeon).", "r²SCAN+rVV10 points that settle a saddle, and its search for lower states, in the DFT code (65 atoms): 756 s on 16 vCPUs (AMD EPYC).", "r²SCAN+rVV10 single point of a clean slab, with the search for lower states, in the DFT code (64 atoms): 391 s on 16 vCPUs (AMD EPYC).", "r²SCAN+rVV10 states of a free atom in the DFT code (1 atoms): 117 s on 8 vCPUs (AMD EPYC).", "r²SCAN+rVV10 single points for the adatom's vibrations in the DFT code, 2 runs (65 atoms): 285 to 303 s each on 16 vCPUs (AMD EPYC, AMD EPYC 9755).", "PBEsol relaxation of a bulk metal in the DFT code (1 atoms): 7 s on 8 vCPUs (AMD EPYC).", "PBEsol relaxation of a clean slab, 2 runs (64 atoms): 19 to 195 s each on 16 vCPUs (AMD EPYC).", "PBEsol single point of a clean slab, with the search for lower states, in the DFT code (64 atoms): 199 s on 16 vCPUs (AMD EPYC).", "PBEsol states of a free atom in the DFT code (1 atoms): 43 s on 8 vCPUs (AMD EPYC).", "PBEsol points that settle a minimum, and its search for lower states, in the DFT code (65 atoms): 230 s on 16 vCPUs (AMD EPYC).", "PBEsol points that settle a saddle, and its search for lower states, in the DFT code (65 atoms): 528 s on 16 vCPUs (Intel Xeon).", "RPBE relaxation of a bulk metal in the DFT code (1 atoms): 7 s on 8 vCPUs (AMD EPYC).", "RPBE relaxation of a clean slab, 2 runs (64 atoms): 21 to 323 s each on 16 vCPUs (AMD EPYC).", "RPBE single point of a clean slab, with the search for lower states, in the DFT code (64 atoms): 215 s on 16 vCPUs (AMD EPYC).", "RPBE states of a free atom in the DFT code (1 atoms): 189 s on 8 vCPUs (Intel Xeon).", "RPBE points that settle a minimum, and its search for lower states, in the DFT code (65 atoms): 756 s on 16 vCPUs (Intel Xeon).", "RPBE points that settle a saddle, and its search for lower states, in the DFT code (65 atoms): 309 s on 16 vCPUs (AMD EPYC)."]}